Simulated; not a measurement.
{"formula": "C30H32N2", "space_group": "P-1", "property": "spin–orbit splittings at the band edges", "method": {"name": "r²SCAN with spin–orbit coupling", "program": "dft", "known_error": "In our tests on 11 semiconductors with no atom heavier than tellurium, r²SCAN's split-off energies were typically 5% under the measured ones (in Carrier and Wei, arXiv:cond-mat/0403409), while its gaps are usually too narrow, and its spin splittings have had only one test against measurement (Sakano et al., arXiv:1205.3005)."}, "notes": ["The bands, and so the gap, were made self-consistent with spin–orbit coupling, with no atom moved.", "The crystal has an inversion, which with time reversal keeps every level twofold, so no band's spins are split.", "Coordinates of k are in the reciprocal axes of the conventional cell.", "The remaining notes are on the crystal's structure and ground state.", "In a crystal of molecules, the gap in r²SCAN+rVV10 was typically 35 to 45% narrower than by G₀W₀ in our tests."], "values": {"r²SCAN_gap_without_the_coupling_eV": 3.59, "r²SCAN_gap_with_the_coupling_eV": 3.59, "valence_top_at": "zone-boundary point k = (0.5, −0.5, 0)", "conduction_bottom_at": "near k = (0.05, 0.36, 0.35)", "valence_spin_splitting_meV": 0, "valence_spin_splitting_coefficient_α_eV_Å": 0, "conduction_spin_splitting_meV": 0, "conduction_spin_splitting_coefficient_α_eV_Å": 0}, "structure": {"cell": {"a": 5.576, "b": 9.653, "c": 10.861, "alpha": 100.24, "beta": 100.88, "gamma": 90.48}, "sites": [["C", "2i", 0.0457, 0.3622, 0.2964], ["C", "2i", 0.0523, 0.4664, 0.2235], ["C", "2i", 0.1222, 0.4313, 0.7783], ["C", "2i", 0.1314, 0.997, 0.5349], ["C", "2i", 0.1353, 0.6412, 0.6311], ["C", "2i", 0.138, 0.7505, 0.5485], ["C", "2i", 0.2563, 0.062, 0.8917], ["C", "2i", 0.2894, 0.172, 0.9956], ["C", "2i", 0.3053, 0.4351, 0.7077], ["C", "2i", 0.3113, 0.5397, 0.6353], ["C", "2i", 0.3446, 0.7491, 0.063], ["C", "2i", 0.4002, 0.9171, 0.7057], ["C", "2i", 0.4234, 0.0445, 0.8098], ["C", "2i", 0.3778, 0.8596, 0.167], ["C", "2i", 0.4897, 0.2667, 0.0188], ["H", "2i", -0.0321, 0.7383, 0.4783], ["H", "2i", 0.1183, 0.3496, 0.8347], ["H", "2i", 0.1022, -0.013, 0.874], ["H", "2i", 0.1818, 0.2823, 0.298], ["H", "2i", 0.1592, 0.1836, 0.059], ["H", "2i", 0.1946, 0.4683, 0.168], ["H", "2i", 0.1938, 0.0997, 0.5934], ["H", "2i", 0.2509, 0.9739, 0.464], ["H", "2i", 0.1889, 0.6753, 0.0449], ["H", "2i", 0.2874, 0.73, 0.494], ["H", "2i", 0.246, 0.8729, 0.2298], ["H", "2i", 0.4442, 0.3572, 0.7103], ["H", "2i", 0.4567, 0.5441, 0.5824], ["H", "2i", 0.4289, 0.8246, 0.7513], ["H", "2i", 0.5184, 0.3524, 0.1002], ["H", "2i", 0.4522, 0.0788, 0.3488], ["N", "2i", 0.1606, 0.8948, 0.6206]], "relaxed_in": "r²SCAN+rVV10", "starting_structure": "a measured one from the Crystallography Open Database"}, "ground_state": {"method": "r²SCAN+rVV10", "program": "dft", "energy_above_hull_meV_per_atom": 152, "magnetic_order": "none"}, "notes_on_the_results": {"notes": ["Without the coupling, neither edge is a threefold level that lies clear of the other bands, so no split-off energy is given.", "The remaining notes are on the crystal's structure and ground state.", "Its volume ends 8% smaller than in the measured structure from which it began. The calculation leaves out thermal and zero-point expansion."]}, "run_times": {"this_property": ["r²SCAN single point, 2 runs (64 atoms): 7 s (16 k-points) and 28 s (72 k-points) on 16 vCPUs (Intel Xeon).", "r²SCAN single point with band energies, 3 runs (64 atoms, 16 k-points): from 21 s (bands at 45 k-points) to 43 s (bands at 80 k-points) on 16 vCPUs (Intel Xeon), summing to 90 s.", "r²SCAN+SOC single point with band energies (64 atoms, 16 k-points, with a search for the band edges over many further k-points): 38 s on 16 vCPUs (Intel Xeon).", "Together these used 43 vCPU-minutes."]}}